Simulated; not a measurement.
{"reaction": "Se(iPr)2 → SeH(iPr) + propene", "what": "β-Hydride elimination from iPr in diisopropylselenium, in the gas", "ligands": {"iPr": "isopropyl"}, "about": "Each species is calculated as one uncharged molecule in vacuum, in its lowest form found, whatever its form in a real solid, liquid or vapour. Molecules are chosen to fill series, and some have never been made.", "series": ["β-Hydride elimination from iPr in M(iPr)2, in the gas", "β-Hydride elimination from X in SeX2, in the gas"], "method": {"program": "Our DFT code, in Gaussian basis sets, with all electrons and scalar relativity (X2C).", "structures": "Shapes, conformers and spins were searched with the learned potential OrbMol-v2. The lowest few of each spin were then relaxed in PBE0-D3(BJ), which also gave the harmonic vibrations. That used x2c-TZVPPall on C and H, and the energies' basis on other atoms.", "energies": "Single points on those structures, each with a search for lower electronic states, in x2c-TZVPPall (quadruple zeta from K on) with added diffuse functions, and with no counterpoise correction. Open shells are unrestricted, and so is a singlet where that lowers it. Each species has the spin that is lowest in ωB97M-V, which is the main method. ωB97M(2) is a double hybrid.", "CCSD(T)": "On restricted Hartree–Fock orbitals, in x2c-TZVPPall, plus MP2's change on going to x2c-QZVPPall with added diffuse functions. Hf to Hg instead have cc-pwCVTZ-PP and cc-pwCVQZ-PP, with core potentials. The valence is correlated, with any shells just under it, and the rest is frozen. It isn't extrapolated to a complete basis.", "ωB97M-V in PySCF": "A repeat in a second code, PySCF, on the same structures, in def2-TZVPPD, which has core potentials beyond Kr and otherwise no relativity.", "thermal_terms": "An ideal gas at 1 bar, of rigid rotors with PBE0-D3(BJ)'s unscaled harmonic vibrations. The entropy of modes under about 100 cm⁻¹ is damped by Grimme's formula. Only one conformer counts, so entropies and free energies of floppy molecules are rough. All the methods share these terms, and the spin–orbit shift.", "charges_and_bond_orders": "Intrinsic charges and spin populations come from our DFT code's own form of intrinsic atomic orbitals, and bond orders are Wiberg–Mayer indices in similar orbitals.", "spin_orbit_coupling": "Only degenerate radicals' first-order lowering is counted, from their PBE0 orbitals, or for a free atom from our DFT code's built-in PBE atom."}, "check_against_measurements": "This kind of step is unchecked, as the check had no such case. On 16 measured enthalpies of reductive elimination (of H2, CH4, SiH4 or a halogen, mostly from groups 13 and 14), ωB97M-V is off by a mean of 11 kJ/mol (3.7%), and passes the marks that were set beforehand.", "check_of_the_search": "Of 139 random reactions that were searched again, with 2.5 times the effort and other random starts, 0 of 263 species and 2 of 32 saddles came out over 4 kJ/mol lower. The largest fall in a barrier was 41 kJ/mol (13%). The reaction enthalpies moved by a mean of 0.1 kJ/mol (0.04%). That leaves out 1 whose repeat hadn't ended.", "products_less_reactants": {"enthalpy_at_298_K_kJ_per_mol": {"ωB97M-V": 87.6, "PBE0-D3(BJ)": 98.1, "r²SCAN-D4": 90.3, "ωB97M(2)": 92.1, "CCSD(T)": 88.8, "ωB97M-V in PySCF": 88.3}, "agreement": "The 6 values agree on its sign. They span 11 kJ/mol, or 12% of ωB97M-V's.", "its_parts_kJ_per_mol": {"ωB97M-V electronic energy": 103.6, "spin–orbit shift": 0.0, "PBE0-D3(BJ) zero-point energy": -18.2, "heating to 298 K": 2.2}, "PBE0-D3(BJ)_entropy_at_298_K_J_per_mol_K": 189, "ωB97M-V_Gibbs_energy_at_1_bar_kJ_per_mol": {"298 K": 31, "500 K": -9, "700 K": -49}, "D3(BJ)_dispersion's_part_of_PBE0's_value_kJ_per_mol": 14.6}, "barrier": {"path": "One step, in the reactant's spin, in which a hydrogen moves from the ligand's β carbon to the centre, through a four-membered ring. No other mechanism was searched, and one may be faster.", "search": "It's the lowest found in 24 tries with the learned potential OrbMol-v2, refined in PBE0-D3(BJ). Only the potential's own saddle, which lies close by, was followed downhill to both sides.", "check_against_measurements": "This reaction counts as unchecked, as the check had too few cases like it. A check on 9 measured activation energies (of β-hydride elimination from alkyls of B, Al and Ga, and of the decay of SiH4, Si2H6 and GeH4) missed its marks, as only 5 gave a saddle in PBE0. With ωB97M-V added for such saddles, 9 of the same cases give one, and ωB97M-V is off by a mean of 10 kJ/mol (6.3%), and most on Si2H6, whose saddle lies under its products. Its changes between like molecules are 83% off, and too few are clear for a verdict.", "from_the_separate_reactants_to_the_saddle_without_tunnelling": {"enthalpy_at_298_K_kJ_per_mol": {"ωB97M-V": 255.3, "PBE0-D3(BJ)": 232.4, "r²SCAN-D4": 212.4, "ωB97M(2)": 255.3, "CCSD(T)": 242.2, "ωB97M-V in PySCF": 257.9}, "agreement": "The 6 values agree on its sign. They span 46 kJ/mol, or 18% of ωB97M-V's.", "its_parts_kJ_per_mol": {"ωB97M-V electronic energy": 275.2, "spin–orbit shift": 0.0, "PBE0-D3(BJ) zero-point energy": -21.0, "heating to 298 K": 1.1}, "PBE0-D3(BJ)_entropy_at_298_K_J_per_mol_K": 23, "ωB97M-V_Gibbs_energy_at_1_bar_kJ_per_mol": {"298 K": 248, "500 K": 244, "700 K": 240}, "D3(BJ)_dispersion's_part_of_PBE0's_value_kJ_per_mol": 5.4}, "saddle_in_PBE0-D3(BJ)": {"imaginary_wavenumber_cm⁻¹": 555, "breaking": [{"bond": "C–H", "length_Å": 1.277, "order": 0.53}, {"bond": "Se–C", "length_Å": 2.79, "order": 0.47}], "forming": [{"bond": "Se–H", "length_Å": 1.821, "order": 0.41}], "moving_hydrogen's_intrinsic_charge_e": 0.18, "centre's_intrinsic_charge_e": -0.23, "atoms_Å": "Se 0.000 0.000 0.000; C 0.162 -0.724 2.805; C 0.935 0.027 1.739; C 2.348 -0.502 1.573; H 0.672 -0.658 3.772; H 0.073 -1.780 2.541; H -0.846 -0.325 2.923; H 0.978 1.091 1.992; H 2.908 0.076 0.838; H 2.885 -0.462 2.527; H 2.335 -1.544 1.245; C -0.869 -0.819 -2.563; C -1.678 0.264 -2.213; C -3.053 0.110 -1.693; H -0.174 -1.007 -1.507; H -0.072 -0.635 -3.278; H -1.361 -1.785 -2.656; H -1.318 1.269 -2.406; H -3.324 0.910 -1.006; H -3.183 -0.851 -1.196; H -3.760 0.148 -2.534"}}, "rates": {"method": "Transition-state theory for this one path, with no tunnelling or recrossing. It's capped where the step or its reverse would outrun the collisions of hard spheres 5 Å across. It's the forward rate alone, in the high-pressure limit, so a small molecule at a reactor's pressure can be far slower, and a surface far faster. The rates aren't checked against measurements, and an error of 10 kJ/mol changes one 8-fold at 300 °C. The methods share their entropies, whose error can be tenfold too, and isn't in the spread.", "200 °C": {"log10_of_the_rate_per_s": {"ωB97M-V": -14.0, "PBE0-D3(BJ)": -11.5, "r²SCAN-D4": -9.3, "ωB97M(2)": -14.0, "CCSD(T)": -12.6}, "spread_across_methods_in_powers_of_ten": 4.7, "in_ωB97M-V": {"set_by": "the saddle", "ΔH_kJ_per_mol": 256, "log10_of_the_prefactor_of_exp(−ΔH/RT)_per_s": 14.2}}, "300 °C": {"log10_of_the_rate_per_s": {"ωB97M-V": -9.0, "PBE0-D3(BJ)": -7.0, "r²SCAN-D4": -5.1, "ωB97M(2)": -9.0, "CCSD(T)": -7.8}, "spread_across_methods_in_powers_of_ten": 3.9, "in_ωB97M-V": {"set_by": "the saddle", "ΔH_kJ_per_mol": 256, "log10_of_the_prefactor_of_exp(−ΔH/RT)_per_s": 14.3}}, "400 °C": {"log10_of_the_rate_per_s": {"ωB97M-V": -5.5, "PBE0-D3(BJ)": -3.7, "r²SCAN-D4": -2.2, "ωB97M(2)": -5.5, "CCSD(T)": -4.5}, "spread_across_methods_in_powers_of_ten": 3.3, "in_ωB97M-V": {"set_by": "the saddle", "ΔH_kJ_per_mol": 256, "log10_of_the_prefactor_of_exp(−ΔH/RT)_per_s": 14.3}}}, "species": [{"species": "Se(iPr)2", "name": "diisopropylselenium", "formula": "C6H14Se", "spin": "singlet", "starts_relaxed": {"by the learned potential": 32, "by DFT, until clearly higher": 2}, "in_PBE0-D3(BJ)": {"bonds_to_the_centre": [{"ligand": "iPr", "count": 2, "distances_Å": {"Se–C": 1.965}, "bond_order": 0.96, "relaxed_force_constant_N_per_m": 232, "ligand's_intrinsic_charge_e": -0.04}], "angles_degrees": {"C–Se–C": [101]}, "centre's_charge_e": {"intrinsic": 0.07, "Bader": 0.1}, "dipole_moment_D": 1.63, "highest_filled_level_eV": -5.92, "orbital_gap_eV": 5.71, "zero_point_energy_kJ_per_mol": 494.2, "entropy_at_298_K_J_per_mol_K": 408, "strongest_harmonic_infrared_bands_[cm⁻¹,km/mol]": [[1180, 35], [1243, 55], [3038, 122], [3111, 80], [3130, 77]], "atoms_Å": "Se 0.000 0.000 0.000; C 1.042 0.199 2.595; C -0.159 0.713 1.824; C -0.247 2.223 1.844; H 0.984 0.523 3.637; H 1.971 0.590 2.174; H 1.094 -0.891 2.581; H -1.068 0.278 2.243; H -1.123 2.592 1.309; H -0.316 2.581 2.876; H 0.641 2.667 1.388; C -1.613 0.283 -2.275; C -1.601 0.771 -0.839; C -2.869 0.402 -0.100; H -1.717 -0.803 -2.316; H -0.699 0.559 -2.802; H -2.459 0.721 -2.811; H -1.460 1.853 -0.828; H -2.869 0.772 0.926; H -2.996 -0.681 -0.069; H -3.737 0.835 -0.606"}}, {"species": "SeH(iPr)", "name": "hydrido(isopropyl)selenium", "formula": "C3H8Se", "spin": "singlet", "starts_relaxed": {"by the learned potential": 24, "by DFT, until clearly higher": 2}, "in_PBE0-D3(BJ)": {"bonds_to_the_centre": [{"ligand": "H", "count": 1, "distances_Å": {"Se–H": 1.466}, "bond_order": 0.98, "relaxed_force_constant_N_per_m": 344, "ligand's_intrinsic_charge_e": 0.06}, {"ligand": "iPr", "count": 1, "distances_Å": {"Se–C": 1.971}, "bond_order": 0.97, "relaxed_force_constant_N_per_m": 226, "ligand's_intrinsic_charge_e": -0.01}], "angles_degrees": {"C–Se–H": [95]}, "centre's_charge_e": {"intrinsic": -0.06, "Bader": 0.13}, "dipole_moment_D": 1.65, "highest_filled_level_eV": -6.42, "orbital_gap_eV": 6.05, "zero_point_energy_kJ_per_mol": 266.6, "entropy_at_298_K_J_per_mol_K": 332, "strongest_harmonic_infrared_bands_[cm⁻¹,km/mol]": [[1247, 36], [3034, 27], [3043, 22], [3114, 36], [3133, 34]], "atoms_Å": "Se 0.000 0.000 0.000; H -0.547 0.796 -1.103; C -2.809 0.056 0.693; C -1.691 -0.924 0.415; C -1.413 -1.835 1.594; H -3.732 -0.486 0.921; H -3.002 0.704 -0.162; H -2.565 0.689 1.549; H -1.925 -1.525 -0.465; H -0.614 -2.546 1.378; H -1.127 -1.255 2.475; H -2.313 -2.402 1.844"}}, {"species": "propene", "name": "propene", "formula": "C3H6", "smiles": "C=CC", "spin": "singlet"}], "run_times": ["search over shapes, conformers and spins, with the learned potential OrbMol-v2, 3 runs (9 to 21 atoms): 18 to 159 s each on 4 vCPUs (AMD EPYC).", "PBE0-D3(BJ) relaxations and vibrations, in our DFT code (21 atoms): 166 s on 8 vCPUs (AMD EPYC).", "single points in four functionals, with PBE0's charges and bond orders, in our DFT code, 2 runs (21 atoms): 115 to 301 s each on 8 vCPUs (AMD EPYC).", "PBE0-D3(BJ) relaxations and vibrations, in our DFT code, 2 runs (9 to 12 atoms): 12 to 108 s each on 4 vCPUs (AMD EPYC).", "single points in four functionals, with PBE0's charges and bond orders, in our DFT code, 2 runs (9 to 12 atoms): 27 to 72 s each on 4 vCPUs (AMD EPYC).", "CCSD(T) in a triple-zeta basis, and MP2 in a quadruple-zeta one, in our DFT code, 3 runs (12 to 21 atoms): 36 to 478 s each on 16 vCPUs (AMD EPYC).", "CCSD(T) in a triple-zeta basis, and MP2 in a quadruple-zeta one, in our DFT code (9 atoms): 7 s on 8 vCPUs (AMD EPYC).", "search for the saddle point, with the learned potential OrbMol-v2 (21 atoms): 499 s on 4 vCPUs (AMD EPYC).", "PBE0-D3(BJ) saddle search and vibrations, in our DFT code (21 atoms): 122 s on 8 vCPUs (AMD EPYC)."]}